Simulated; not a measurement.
{"formula": "TiV2Rh5", "space_group": "Pbam", "property": "electric field gradients and quadrupole couplings", "method": {"name": "r²SCAN", "program": "dft", "known_error": "In our tests on 74 crystals, none a known magnet or with a U, 83 quadrupole couplings lay typically 10% from the measured ones, but small ones can be far off, and in four salts with nearly degenerate d orbitals Fe's Mössbauer splittings were mostly 1.6 to 3 times too large."}, "notes": ["The gradients are for atoms at rest. Vzz is the tensor's principal value of largest size. A coupling is the size of eQVzz/h, for the isotope's tabulated quadrupole moment Q (Stone, IAEA, INDC(NDS)-0833, 2021). A site's number counts its element's sites in the structure's order.", "The gradients are those of the magnetic state, whose order, uneven filling of the orbitals or slight distortion can give a site a gradient or an asymmetry that the structure's symmetry forbids. Where it makes a site's atoms differ, the largest is given. An NQR line leaves out the hyperfine field of that order, which would split it.", "The remaining notes are on the crystal's structure and ground state.", "r²SCAN can give a metal moments that are too large, or that the real one lacks, and can choose the wrong order."], "caution": "Some of these results are doubtful; see the notes after them.", "values": {"sites": {"Ti": {"Vzz_1e21_V_per_m2": 1.92, "asymmetry": 0.27, "isotope": "49Ti", "quadrupole_coupling_size_MHz": 11.5, "highest_NQR_line_MHz": 2.44}, "V": {"Vzz_1e21_V_per_m2": 0.65, "asymmetry": 0.51, "Vzz_axis": "towards a neighbouring Rh", "isotope": "51V", "quadrupole_coupling_size_MHz": 0.818, "highest_NQR_line_MHz": 0.171}, "Rh1": {"Vzz_1e21_V_per_m2": 4.08, "asymmetry": 0.53}, "Rh2": {"Vzz_1e21_V_per_m2": -4.63, "asymmetry": 0.1}, "Rh3": {"Vzz_1e21_V_per_m2": -2.08, "asymmetry": 0.83}}}, "structure": {"cell": {"a": 5.336, "b": 10.431, "c": 4.006}, "sites": [["Ti", "2a", 0, 0, 0], ["V", "4h", 0.1716, 0.355, 0.5], ["Rh", "2c", 0, 0.5, 0], ["Rh", "4g", 0.0815, 0.7612, 0], ["Rh", "4h", 0.1973, 0.1077, 0.5]], "relaxed_in": "r²SCAN", "starting_structure": "a calculated one from the Alexandria database"}, "ground_state": {"method": "r²SCAN", "program": "dft", "energy_above_hull_meV_per_atom": 60, "magnetic_order": "antiferromagnetic"}, "notes_on_the_results": {"notes": ["By Löwdin's projections, V's d orbitals hold 3.76 electrons, and dxy + dx²−y² − (dxz + dyz)/2 − dz² is +0.03, with z along the axis of Vzz. These counts move charge from anions to cations, so they compare only between sites with like neighbours, and to about 0.03 electron. A positive imbalance makes Vzz more positive, but uneven p orbitals, which aren't counted, often outweigh it.", "At Ti, Rh1, Rh2 and Rh3, a coarser mesh of k-points may change the gradient by up to a quarter, or by 0.04 × 10²¹ V/m² where it is small.", "Where the asymmetry is near 1, Vzz's sign and axis say little."]}, "run_times": {"this_property": ["r²SCAN single point with electric field gradients, 2 runs (32 atoms, spin-polarised): 1.8 min (120 k-points) and 2.8 min (240 k-points) on 16 vCPUs (Intel Xeon).", "r²SCAN single point (32 atoms, 210 k-points, spin-polarised): 3.7 min on 16 vCPUs (Intel Xeon).", "Together these used 2.2 vCPU-hours."]}}